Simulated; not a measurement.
{"series": "Ions by the loss of O from TeOClₙ, in the gas", "what_changes": "the number of Cl ligands, n", "about": "These values are gathered from the members' own records, and the series may have further members that aren't given here. A pair of members is compared in the methods that have both. The methods disagree on it if two put it in opposite orders, each by more than any stated margin, and it's otherwise too close to tell if one is within that margin. Signs are counted likewise. A percentage is null where the mean size is within the margin. Agreement between methods doesn't show that they're right.", "quantities": [{"quantity": "the threshold at 0 K of dissociative attachment, with the electron on what is lost, in eV", "methods_and_checks": ["A threshold is the least energy that an electron has to bring for the parts at rest, with no barrier or resonance calculated, and a negative one means that the step gives out energy. Single points in PySCF, in a triple-zeta basis with diffuse functions (quadruple zeta for CCSD(T)), on ωB97X-D3(BJ) structures, with a shared spin–orbit shift and, unless the value is vertical, zero-point energy. A member may never have been made. Each ion has the lowest form that any start reached. Other isomers weren't searched for, and may lie lower. Thresholds of attachment aren't checked against measurements."], "members": [{"member": "e⁻ + TeO → Te + O⁻", "ωB97M-V": 2.1, "PBE0-D3(BJ)": 2.32, "r²SCAN-D4": 2.48, "B2GP-PLYP-D3(BJ)": 2.34, "CCSD(T)": 2.28}, {"member": "e⁻ + TeOCl → TeCl + O⁻", "ωB97M-V": 1.99, "PBE0-D3(BJ)": 2.2, "r²SCAN-D4": 2.37, "B2GP-PLYP-D3(BJ)": 2.17, "CCSD(T)": 2.24}, {"member": "e⁻ + TeOCl2 → TeCl2 + O⁻", "ωB97M-V": 2.07, "PBE0-D3(BJ)": 2.25, "r²SCAN-D4": 2.47, "B2GP-PLYP-D3(BJ)": 2.32, "CCSD(T)": 2.38}], "agreement": {"margin": 0.05, "all methods": {"on_each_member's_sign": {"agree": 3, "disagree": 0}, "on_each_pair's_order": {"agree": 0, "disagree": 1, "too_close_to_tell": 2}}, "PBE0-D3(BJ) against ωB97M-V": {"on_each_member's_sign": {"agree": 3, "disagree": 0}, "on_each_pair's_order": {"agree": 1, "disagree": 0, "too_close_to_tell": 2}, "mean_difference": 0.203, "mean_absolute_difference_as_percent_of_the_mean_size": 9.9, "mean_absolute_difference_in_changes_between_members_as_percent_of_their_mean_size": 36.4}, "r²SCAN-D4 against ωB97M-V": {"on_each_member's_sign": {"agree": 3, "disagree": 0}, "on_each_pair's_order": {"agree": 2, "disagree": 0, "too_close_to_tell": 1}, "mean_difference": 0.387, "mean_absolute_difference_as_percent_of_the_mean_size": 18.8, "mean_absolute_difference_in_changes_between_members_as_percent_of_their_mean_size": 18.2}, "B2GP-PLYP-D3(BJ) against ωB97M-V": {"on_each_member's_sign": {"agree": 3, "disagree": 0}, "on_each_pair's_order": {"agree": 2, "disagree": 0, "too_close_to_tell": 1}, "mean_difference": 0.223, "mean_absolute_difference_as_percent_of_the_mean_size": 10.9, "mean_absolute_difference_in_changes_between_members_as_percent_of_their_mean_size": 63.6}, "CCSD(T) against ωB97M-V": {"on_each_member's_sign": {"agree": 3, "disagree": 0}, "on_each_pair's_order": {"agree": 1, "disagree": 0, "too_close_to_tell": 2}, "mean_difference": 0.247, "mean_absolute_difference_as_percent_of_the_mean_size": 12.0, "mean_absolute_difference_in_changes_between_members_as_percent_of_their_mean_size": 118.2}}}, {"quantity": "the threshold at 0 K of dissociative ionisation, in eV", "methods_and_checks": ["A threshold is the least energy that an electron has to bring for the parts at rest, with no barrier or resonance calculated, and a negative one means that the step gives out energy. Single points in PySCF, in a triple-zeta basis with diffuse functions (quadruple zeta for CCSD(T)), on ωB97X-D3(BJ) structures, with a shared spin–orbit shift and, unless the value is vertical, zero-point energy. A member may never have been made. Each ion has the lowest form that any start reached. Other isomers weren't searched for, and may lie lower. The check that follows covers only the members that are marked as within it. On 16 measured thresholds of dissociative ionisation (of halomethanes, three hydrides and three carbonyls), ωB97M-V is off by a mean of 0.25 eV (2.1%), which passes the limit of 3% that was set beforehand, as do its trends."], "members": [{"member": "e⁻ + TeO → Te⁺ + O + 2 e⁻", "ωB97M-V": 12.56, "PBE0-D3(BJ)": 12.67, "r²SCAN-D4": 12.99, "B2GP-PLYP-D3(BJ)": 12.61, "CCSD(T)": 12.53}, {"member": "e⁻ + TeOCl → TeCl⁺ + O + 2 e⁻", "ωB97M-V": 12.35, "PBE0-D3(BJ)": 12.4, "r²SCAN-D4": 12.64, "B2GP-PLYP-D3(BJ)": 12.36, "CCSD(T)": 12.48}, {"member": "e⁻ + TeOCl2 → TeCl2⁺ + O + 2 e⁻", "ωB97M-V": 12.35, "PBE0-D3(BJ)": 12.34, "r²SCAN-D4": 12.59, "B2GP-PLYP-D3(BJ)": 12.46, "CCSD(T)": 12.59}], "agreement": {"margin": 0.05, "all methods": {"on_each_member's_sign": {"agree": 3, "disagree": 0}, "on_each_pair's_order": {"agree": 0, "disagree": 2, "too_close_to_tell": 1}}, "PBE0-D3(BJ) against ωB97M-V": {"on_each_member's_sign": {"agree": 3, "disagree": 0}, "on_each_pair's_order": {"agree": 2, "disagree": 0, "too_close_to_tell": 1}, "mean_difference": 0.05, "mean_absolute_difference_as_percent_of_the_mean_size": 0.5, "mean_absolute_difference_in_changes_between_members_as_percent_of_their_mean_size": 57.1}, "r²SCAN-D4 against ωB97M-V": {"on_each_member's_sign": {"agree": 3, "disagree": 0}, "on_each_pair's_order": {"agree": 2, "disagree": 0, "too_close_to_tell": 1}, "mean_difference": 0.32, "mean_absolute_difference_as_percent_of_the_mean_size": 2.6, "mean_absolute_difference_in_changes_between_members_as_percent_of_their_mean_size": 90.5}, "B2GP-PLYP-D3(BJ) against ωB97M-V": {"on_each_member's_sign": {"agree": 3, "disagree": 0}, "on_each_pair's_order": {"agree": 2, "disagree": 0, "too_close_to_tell": 1}, "mean_difference": 0.0567, "mean_absolute_difference_as_percent_of_the_mean_size": 0.5, "mean_absolute_difference_in_changes_between_members_as_percent_of_their_mean_size": 47.6}, "CCSD(T) against ωB97M-V": {"on_each_member's_sign": {"agree": 3, "disagree": 0}, "on_each_pair's_order": {"agree": 0, "disagree": 1, "too_close_to_tell": 2}, "mean_difference": 0.113, "mean_absolute_difference_as_percent_of_the_mean_size": 1.1, "mean_absolute_difference_in_changes_between_members_as_percent_of_their_mean_size": 128.6}}}, {"quantity": "the threshold at 0 K of dissociative attachment, with the electron on what remains, in eV", "methods_and_checks": ["A threshold is the least energy that an electron has to bring for the parts at rest, with no barrier or resonance calculated, and a negative one means that the step gives out energy. Single points in PySCF, in a triple-zeta basis with diffuse functions (quadruple zeta for CCSD(T)), on ωB97X-D3(BJ) structures, with a shared spin–orbit shift and, unless the value is vertical, zero-point energy. A member may never have been made. Each ion has the lowest form that any start reached. Other isomers weren't searched for, and may lie lower. Thresholds of attachment aren't checked against measurements."], "members": [{"member": "e⁻ + TeO → Te⁻ + O", "ωB97M-V": 1.66, "PBE0-D3(BJ)": 1.77, "r²SCAN-D4": 2.03, "B2GP-PLYP-D3(BJ)": 1.88, "CCSD(T)": 1.81}, {"member": "e⁻ + TeOCl → TeCl⁻ + O", "ωB97M-V": 1.16, "PBE0-D3(BJ)": 1.3, "r²SCAN-D4": 1.62, "B2GP-PLYP-D3(BJ)": 1.28, "CCSD(T)": 1.31}, {"member": "e⁻ + TeOCl2 → TeCl2⁻ + O", "ωB97M-V": 0.86, "PBE0-D3(BJ)": 0.91, "r²SCAN-D4": 1.15, "B2GP-PLYP-D3(BJ)": 1.0, "CCSD(T)": 1.15}], "agreement": {"margin": 0.05, "all methods": {"on_each_member's_sign": {"agree": 3, "disagree": 0}, "on_each_pair's_order": {"agree": 3, "disagree": 0}}, "PBE0-D3(BJ) against ωB97M-V": {"on_each_member's_sign": {"agree": 3, "disagree": 0}, "on_each_pair's_order": {"agree": 3, "disagree": 0}, "mean_difference": 0.1, "mean_absolute_difference_as_percent_of_the_mean_size": 8.2, "mean_absolute_difference_in_changes_between_members_as_percent_of_their_mean_size": 11.3}, "r²SCAN-D4 against ωB97M-V": {"on_each_member's_sign": {"agree": 3, "disagree": 0}, "on_each_pair's_order": {"agree": 3, "disagree": 0}, "mean_difference": 0.373, "mean_absolute_difference_as_percent_of_the_mean_size": 30.4, "mean_absolute_difference_in_changes_between_members_as_percent_of_their_mean_size": 21.3}, "B2GP-PLYP-D3(BJ) against ωB97M-V": {"on_each_member's_sign": {"agree": 3, "disagree": 0}, "on_each_pair's_order": {"agree": 3, "disagree": 0}, "mean_difference": 0.16, "mean_absolute_difference_as_percent_of_the_mean_size": 13.0, "mean_absolute_difference_in_changes_between_members_as_percent_of_their_mean_size": 12.5}, "CCSD(T) against ωB97M-V": {"on_each_member's_sign": {"agree": 3, "disagree": 0}, "on_each_pair's_order": {"agree": 3, "disagree": 0}, "mean_difference": 0.197, "mean_absolute_difference_as_percent_of_the_mean_size": 16.0, "mean_absolute_difference_in_changes_between_members_as_percent_of_their_mean_size": 17.5}}}]}